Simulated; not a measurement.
{"series": "Capture at the levels of Sn_Cd in zinc-blende CdTe", "what_changes": "the charge", "about": "These values are gathered from the members' own records, and the series may have further members that aren't given here. A pair of members is compared in the methods that have both. The methods disagree on it if two put it in opposite orders, each by more than any stated margin, and it's otherwise too close to tell if one is within that margin. Signs are counted likewise. A percentage is null where the mean size is within the margin. Agreement between methods doesn't show that they're right.", "quantities": [{"quantity": "the level above the valence band, in eV", "methods_and_checks": ["DFT, in supercells of 120 to 224 sites, with the screened hybrid HSE06, r²SCAN with 1/ε∞ of exact exchange (DD-r²SCAN), the middle-range hybrid HISS and plain r²SCAN. Each has its own band edges and its own curves, along the line between the two charges' minima. A small v is a vacancy. HSE06's levels passed their lab check, missing 55 measured ones, mostly in Si, Ge and GaN, by 0.13 eV on average (10% of the gap), while HISS's and r²SCAN's failed it. HSE06's differences within a host missed by 0.14 eV, nearly their own mean size, its only three in oxides were about 0.4 eV too shallow, and no gate oxide or silicon nitride was checked."], "members": [{"member": "(+2/+1)", "DD-r²SCAN": 0.74, "HISS": 0.86, "r²SCAN": 0.38}, {"member": "(+1/0)", "HSE06": 0.9, "DD-r²SCAN": 1.03, "HISS": 1.06, "r²SCAN": 0.68}]}, {"quantity": "the mean of the two charges' relaxation energies, in eV", "methods_and_checks": ["DFT, in supercells of 120 to 224 sites, with the screened hybrid HSE06, r²SCAN with 1/ε∞ of exact exchange (DD-r²SCAN), the middle-range hybrid HISS and plain r²SCAN. Each has its own band edges and its own curves, along the line between the two charges' minima. A small v is a vacancy. These missed their lab check: 20 in HSE06, mostly in GaN, were too large by 0.17 eV on average (53% of their mean), as an offset and not a factor, though changes within a host were good to 28%."], "members": [{"member": "(+2/+1)", "HSE06": 0.38, "DD-r²SCAN": 0.39, "HISS": 0.42, "r²SCAN": 0.33}, {"member": "(+1/0)", "HSE06": 0.29, "DD-r²SCAN": 0.29, "HISS": 0.32, "r²SCAN": 0.25}], "agreement": {"margin": 0.03, "all methods": {"on_each_member's_sign": {"disagree": 0}, "on_each_pair's_order": {"disagree": 0}}, "DD-r²SCAN against HSE06": {"on_each_member's_sign": {"disagree": 0}, "on_each_pair's_order": {"disagree": 0}, "mean_difference": 0.005, "mean_absolute_difference_as_percent_of_the_mean_size": 1.5, "mean_absolute_difference_in_changes_between_members_as_percent_of_their_mean_size": 11.1}, "HISS against HSE06": {"on_each_member's_sign": {"disagree": 0}, "on_each_pair's_order": {"disagree": 0}, "mean_difference": 0.035, "mean_absolute_difference_as_percent_of_the_mean_size": 10.4, "mean_absolute_difference_in_changes_between_members_as_percent_of_their_mean_size": 11.1}, "r²SCAN against HSE06": {"on_each_member's_sign": {"disagree": 0}, "on_each_pair's_order": {"disagree": 0}, "mean_difference": -0.045, "mean_absolute_difference_as_percent_of_the_mean_size": 13.4, "mean_absolute_difference_in_changes_between_members_as_percent_of_their_mean_size": 11.1}}}, {"quantity": "the classical barrier to capturing an electron, in eV, where the level is in the gap and the curves give one under 2.5", "methods_and_checks": ["DFT, in supercells of 120 to 224 sites, with the screened hybrid HSE06, r²SCAN with 1/ε∞ of exact exchange (DD-r²SCAN), the middle-range hybrid HISS and plain r²SCAN. Each has its own band edges and its own curves, along the line between the two charges' minima. A small v is a vacancy. These missed their lab check: half of 16 in HSE06 were 0.12 to 2.3 eV where the measured activation energy is under 0.09, so a high one doesn't show that the real capture is slow."], "members": [{"member": "(+2/+1)", "note": "HSE06's, DD-r²SCAN's, HISS's and r²SCAN's rest on an extended curve."}, {"member": "(+1/0)", "note": "r²SCAN's rests on an extended curve.", "HSE06": 0.09, "r²SCAN": 0.05}]}, {"quantity": "the classical barrier to capturing a hole, in eV, where the level is in the gap and the curves give one under 2.5", "methods_and_checks": ["DFT, in supercells of 120 to 224 sites, with the screened hybrid HSE06, r²SCAN with 1/ε∞ of exact exchange (DD-r²SCAN), the middle-range hybrid HISS and plain r²SCAN. Each has its own band edges and its own curves, along the line between the two charges' minima. A small v is a vacancy. These missed their lab check: half of 16 in HSE06 were 0.12 to 2.3 eV where the measured activation energy is under 0.09, so a high one doesn't show that the real capture is slow."], "members": [{"member": "(+2/+1)", "HSE06": 0.08, "r²SCAN": 0.0}, {"member": "(+1/0)", "note": "r²SCAN's rests on an extended curve."}]}]}